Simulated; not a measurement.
{"formula": "Cs6MgBr8", "space_group": "Fm-3m", "property": "relaxed structure and formation energy", "method": {"name": "r²SCAN+rVV10", "program": "dft"}, "notes": ["A learned potential took the relaxation's first steps, and DFT finished it. No distortion of lower symmetry was looked for, except any that an order of spins or orbitals brings, so the crystal may be unstable against one.", "The hull is built from a list of measured and predicted phases of these elements, in the same method. Most of those were relaxed by a learned potential and then loosely by DFT, which in a few left the potential's cell as it was.", "A label such as Br1 counts that element's sites, in the structure's order.", "The formation energy is relative to bcc Cs, hcp Mg and solid Br₂.", "Our list of phases has no other structure of this formula, so none was compared.", "The gap of a halide in r²SCAN+rVV10 is typically 25 to 35% too narrow, by our tests."], "values": {"formation_energy_eV_per_atom": -1.932, "energy_above_hull_meV_per_atom": 78, "cohesive_energy_eV_per_atom": 3.15, "band_gap_eV": 4.21, "gap_is_direct": false, "least_direct_gap_eV": 4.32, "density_g_per_cm3": 3.45, "volume_Å3_per_atom": 46.93, "magnetic_order": "none", "dimensions_of_bonding": 3, "is_polar": false, "nearest_neighbours_Å": {"Mg–Br": 2.75, "Cs–Br": 3.53}, "neighbours": {"Cs": "6 Br (2 at 3.53 and 4 at 3.62 Å)", "Mg": "6 Br at 2.75 Å [MgBr₆ octahedron]", "Br1": "6 Cs at 3.53 Å", "Br2": "1 Mg at 2.75 Å and 4 Cs at 3.62 Å"}, "lowest_mixture_of_other_formulas": [{"formula": "CsBr", "space_group": "Pm-3m", "share_of_atoms": 0.667, "formation_energy_eV_per_atom": -2.06, "structure_is_from": "the Materials Project"}, {"formula": "CsMgBr3", "space_group": "P6_3/mmc", "share_of_atoms": 0.333, "formation_energy_eV_per_atom": -1.908, "structure_is_from": "the Materials Project"}], "energy_above_that_mixture_meV_per_atom": 78}, "structure": {"cell": {"a": 14.122}, "sites": [["Cs", "24d", 0, 0.25, 0.25], ["Mg", "4a", 0, 0, 0], ["Br", "8c", 0.25, 0.25, 0.25], ["Br", "24e", 0.1944, 0, 0]], "relaxed_in": "r²SCAN+rVV10", "before_relaxation": {"source": "a calculated one, made by putting other elements into a structure from the Materials Project or the Crystallography Open Database and relaxing it with the learned potential PET-OMat", "space_group": "Fm-3m", "cell": {"a": 14.399}, "sites": [["Cs", "24d", 0, 0.25, 0.25], ["Mg", "4a", 0, 0, 0], ["Br", "8c", 0.25, 0.25, 0.25], ["Br", "24e", 0.1935, 0, 0]]}}, "notes_on_the_results": {"notes": ["The relaxed crystal is itself among the listed phases, one built by analogy.", "No moments survive from a start with parallel spins.", "The band gap is indirect, from X to Γ. The least direct gap lies at Γ."], "on_the_method": {"known_error": "On compounds with a large volume per atom in our tests, it missed measured formation enthalpies by 0.06 eV per atom and volumes by 1.7% on average. Its competing phases and elements may have used any of our builds. Put on one zero, their energies agreed within 0.13 meV per atom in nine of ten, but about one magnetic run in fifty ended in another state."}}, "run_times": {"relaxation_and_ground_state": ["The learned potential PET-MAD, first guess at the structure, which DFT may not use (15 atoms): 14 s on 4 vCPUs (AMD EPYC).", "r²SCAN+rVV10 single point (15 atoms, 16 k-points, spin-polarised): 20 s on 4 vCPUs (Intel Xeon).", "r²SCAN+rVV10 relaxation (15 atoms, 16 k-points, 5 steps): 17 s on 4 vCPUs (Intel Xeon).", "r²SCAN+rVV10 relaxation (15 atoms, 4×4×4 k-mesh, 2 steps): 12 s on 16 vCPUs (Intel Xeon).", "r²SCAN+rVV10 single point with band energies, 2 runs (15 atoms, 16 k-points): 8 s (bands at 22 k-points) and 8 s (bands at 15 k-points) on 16 vCPUs (Intel Xeon).", "r²SCAN+rVV10 single point with band energies (15 atoms, 16 k-points, bands at 12 k-points): 27 s on 4 vCPUs (Intel Xeon).", "Together these used 13 vCPU-minutes."]}}